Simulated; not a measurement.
{"formula": "Ca2AgGeSi2", "space_group": "Fmmm", "property": "electric field gradients and quadrupole couplings", "method": {"name": "r²SCAN", "program": "dft", "known_error": "In our tests on 74 crystals, 83 quadrupole couplings of various elements lay typically 10% from the measured ones, and within 25% four times in five, though small ones can be far off."}, "notes": ["The gradients are for atoms at rest. Vzz is the tensor's principal value of largest size. A coupling is the size of eQVzz/h, for the isotope's tabulated quadrupole moment Q (Stone, IAEA, INDC(NDS)-0833, 2021). A site's number counts its element's sites in the structure's order."], "caution": "Some of these results are doubtful; see the notes after them.", "structure": {"cell": {"a": 8.377, "b": 8.659, "c": 14.475}, "sites": [["Ca", "8f", 0.25, 0.25, 0.25], ["Ca", "8h", 0, 0.2462, 0], ["Ag", "8i", 0, 0, 0.3371], ["Ge", "8i", 0, 0, 0.1625], ["Si", "16n", 0.2533, 0, 0.42]], "relaxed_in": "r²SCAN", "starting_structure": "a guess, made by putting other elements into a known structure and scaling its cell"}, "values": {"sites": {"Ca1": {"Vzz_1e21_V_per_m2": 0.13, "asymmetry": 0.27, "Vzz_axis": "along b", "isotope": "43Ca", "quadrupole_coupling_size_MHz": 0.132, "highest_NQR_line_MHz": 0.028}, "Ca2": {"Vzz_1e21_V_per_m2": 0.11, "asymmetry": 0.36, "Vzz_axis": "along b", "isotope": "43Ca", "quadrupole_coupling_size_MHz": 0.113, "highest_NQR_line_MHz": 0.024}, "Ag": {"Vzz_1e21_V_per_m2": 13.3, "asymmetry": 0.32}, "Ge": {"Vzz_1e21_V_per_m2": 4.28, "asymmetry": 0.28, "isotope": "73Ge", "quadrupole_coupling_size_MHz": 20.3, "highest_NQR_line_MHz": 3.36}, "Si": {"Vzz_1e21_V_per_m2": 1.68, "asymmetry": 0.84}}}, "ground_state": {"method": "r²SCAN", "program": "dft", "energy_above_hull_meV_per_atom": 1, "magnetic_order": "none"}, "notes_on_the_results": {"notes": ["At Ca1, a coarser mesh of k-points changes the gradient by 13%.", "At Ag, Ge and Si, a coarser mesh of k-points may change the gradient by up to a quarter, or by 0.04 × 10²¹ V/m² where it is small.", "Where the asymmetry is near 1, Vzz's sign and axis say little."]}, "run_times": {"this_property": ["r²SCAN single point with electric field gradients, 2 runs (12 atoms): 9 s (360 k-points) and 18 s (864 k-points) on 16 vCPUs (AMD EPYC)."]}}